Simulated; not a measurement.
{"formula": "ZnGaON", "space_group": "Pca2_1", "property": "point defect", "of": {"defect": "O on N's site"}, "method": {"name": "HSE06 supercell at one k-point, with the atoms held where r²SCAN left them after a search in PBEsol, and corrected for its size", "program": "VASP 6.6.1, with our DFT code for the band gap and the permittivities, and pydefect 0.10.1 for the correction"}, "notes": ["Charges from +1 to −1 were calculated, in a supercell of 64 atoms whose images lie 10.0 Å apart. There, at one mean-value k-point, away from Γ, VASP relaxed eleven defect structures with PBEsol, and then, with r²SCAN, the best at each charge that the defect held. A relaxation stops, often at its first step in the second functional, once it is predicted to gain under 4 meV more in the first or 8 meV in the second, and that gain is counted. One that runs out of steps may have up to 50 meV left. The size correction (after Kumagai and Oba) uses a static permittivity of 9.0 to 10.6 by axis.", "Only the nearest neighbours are listed, so longer bonds may be left out.", "The remaining notes are on the crystal's structure and ground state.", "The gap of an oxide of Zn, Cd, In or tetravalent Sn in r²SCAN is often half the real one."], "caution": "Some of these results are doubtful; see the notes after them.", "structure": {"cell": {"a": 5.561, "b": 6.41, "c": 5.206}, "sites": [["Zn", "4a", 0.0792, 0.1336, 0], ["Ga", "4a", 0.0876, 0.6168, 0.0008], ["O", "4a", 0.0735, 0.1325, 0.3904], ["N", "4a", 0.0905, 0.6184, 0.3694]], "relaxed_in": "r²SCAN", "starting_structure": "a calculated one from the Open Quantum Materials Database"}, "values": {"host_band_gap_eV": 2.68, "stable_charges": [1, 0], "transition_levels": [{"charges": "+1/0", "above_valence_band_eV": 2.65, "below_conduction_band_eV": 0.03, "kind": "shallow donor"}]}, "ground_state": {"method": "r²SCAN", "program": "our DFT code", "energy_above_hull_meV_per_atom": 10, "magnetic_order": "none"}, "notes_on_the_results": {"notes": ["VASP then ran HSE06 on two of the defect's structures and on the perfect cell, with the atoms held. Those are the states that were stable in r²SCAN or might become so, and the hybrid hasn't tested any other charge. The valence-band top is the perfect cell's highest level, moved by r²SCAN's step from its k-point to the true top, and the gap of 2.7 eV is HSE06's by our DFT code.", "As the Fermi level rises through the gap, the defect's charge goes from +1 to 0. (+1/0) is shallow: no deeper state of its electron was found, and a hydrogen-like model with a calculated band mass of 0.2 free-electron masses binds it by roughly 0.029 eV. No negative state was found to be stable in the gap.", "Counting from the valence-band top, the study from r²SCAN's energies, in the same gap, has (+1/0) shallow, about 0.029 eV from the conduction-band bottom by a hydrogen-like model.", "At a charge of +1, it has 3 Ga at 1.98 Å and 1 Zn at 2.08 Å, where N had 3 Ga at 1.92 Å and 1 Zn at 1.97 Å.", "In HSE06 some of the charge is in a band at a charge of 0, so that state is left out.", "At a charge of −1 the extra electrons spread widely from each of the search's usual starting structures that settled in PBEsol, whose conduction band lies too low. So four distorted starting structures were relaxed again at a k-point where that band lies 0.93 eV higher. The lowest structure that kept those electrons localised was relaxed in r²SCAN at the usual k-point, and kept them there too.", "These further numbers aren't settled. A state at a charge of 0 isn't counted, since some of the charge is in a band. If it is counted, then by HSE06's own states, at +1 and 0, (+1/0) lies 0.72 eV inside the conduction band. The energy of so spread an electron depends on the cell. At its one k-point, the perfect crystal's lowest empty level lies 1.25 eV above the conduction-band bottom, and the electron gains up to 0.18 eV by exchange with itself.", "A shallow level's depth isn't the hybrid's own, since the model takes its mass and permittivity from the study in r²SCAN. HSE06 often makes so wide a gap too narrow, by a few tenths of an eV or, in the widest, by over 2 eV, so levels may lie further from one edge or both than is given, and one just inside the true gap may be missed.", "The remaining notes are on the crystal's structure and ground state.", "The crystal lies 10 meV per atom above another structure of this formula, one from our own calculations in space group P3m1."], "on_the_method": {"known_error": "This sort of defect wasn't checked systematically, but donors' levels deeper than 0.1 eV were 0.3 eV from measured ones on average, and anion vacancies' 0.5 eV."}}, "run_times": {"this_property": ["Our DFT code, r²SCAN single point (16 atoms, 48 k-points): 11 s on 4 vCPUs (AMD EPYC).", "Our DFT code, HSE06 single point (16 atoms, 54 k-points): 50 s on 16 vCPUs (AMD EPYC).", "Our DFT code, r²SCAN single point with band energies (16 atoms, 108 k-points, bands at 4 k-points): 19 s on 4 vCPUs (AMD EPYC).", "Our DFT code, r²SCAN DFPT Γ-point phonons, permittivity and Born charges with their ground state (16 atoms, 96 k-points, further k-points of its own for the field's response): 70 s on 16 vCPUs (AMD EPYC).", "pydefect, finite-size charge corrections, 12 runs: 2 to 4 s each on 4 vCPUs (AMD EPYC), summing to 33 s.", "Its runs, timed or not, include those on the perfect crystal, and the semilocal search for the defect's structures."]}}